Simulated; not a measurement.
{"formula": "CaTaRh2", "space_group": "P4/mmm", "property": "orbital make-up of the electronic states", "method": {"name": "r²SCAN, with Löwdin's projections of the states", "program": "our DFT code", "known_error": "In our tests on 61 crystals, our DFT code and VASP agreed within 0.05 eV on a centre and 1 point on a share nine times in ten, but another choice of orbitals often changes a share by 10 to 60% of itself, and typically moves a centre by 0.1 eV, or by 0.3 for an early metal's d and 0.7 for a metal's p."}, "notes": ["Our DFT code projects the states on free atoms' orbitals, made orthogonal by Löwdin's method, and our own script averages over energy, so counts and shares are approximate.", "A shell's centre is the mean energy of the middle 80% of its filled states, over all its element's atoms, and its marks are the means around their 10% and 90% points. Its count includes its share of the bonds, so a formally empty shell has one too.", "Energies are from the Fermi level, and states are counted down to −12 eV, or −17 for Ta 5d. A shell may have gaps between its marks, so its centre is a mean and needn't be a level. Weight in a distant band can pull a mark far out, and the centre too.", "Densities of states are of both spins, and are converged to about 5%, except beside narrow peaks and in dips. Those at the Fermi level are averaged over about 0.1 eV, so beside a steep edge they take in its tail.", "The rest of the states lies in shells that aren't named, such as most elements' outer s, or in no orbital, as between the atoms. Most metals' empty p shells aren't projected on, so their neighbours' counts and shares take in part of that weight.", "The empty d shell of Ca is projected on for the shares, and not for the counts.", "The d shell of Ca is wide enough to take in part of the neighbours' states, so its weight at the Fermi level can be too high.", "These states are calculated without spin–orbit coupling, which would split Ta 5d."], "structure": {"cell": {"a": 3.157, "c": 7.345}, "sites": [["Ca", "1a", 0, 0, 0], ["Ta", "1b", 0, 0, 0.5], ["Rh", "2h", 0.5, 0.5, 0.3012]], "relaxed_in": "r²SCAN", "starting_structure": "a calculated one from the Alexandria database"}, "values": {"filled_shells": {"Ta 5d": {"electrons_per_atom": 3.8, "centre_eV": -3.61, "lower_mark_eV": -5.2, "upper_mark_eV": -0.8}, "Rh 4d": {"electrons_per_atom": 8.4, "centre_eV": -2.98, "lower_mark_eV": -4.7, "upper_mark_eV": -1.4}}, "states_at_the_fermi_level_per_eV_per_atom": 0.68, "mean_states_per_eV_per_atom_in_ranges_from_the_fermi_level": {"−1.5 to 0 eV": 0.53, "−0.3 to 0 eV": 0.54, "0 to 0.3 eV": 0.67, "0 to 1.5 eV": 0.8}, "shares_at_the_fermi_level_percent": {"Rh 4d": 34, "Ta 5d": 32, "Ca 3d": 16, "the rest": 18}, "states_at_the_fermi_level_per_eV_per_atom_of_its_element": {"Ca 3d": 0.43, "Ta 5d": 0.88, "Rh 4d": 0.46}}, "ground_state": {"method": "r²SCAN", "program": "our DFT code", "energy_above_hull_meV_per_atom": 0, "magnetic_order": "none"}, "notes_on_the_results": {"notes": ["Within 1.5 eV of the Fermi level the density of states, per eV and atom and averaged over about 0.1 eV, is highest (1.14) at +1.10 eV. Within 1.5 eV of the Fermi level it is lowest (0.35) at −0.45 eV."]}, "run_times": {"this_property": ["Our DFT code, r²SCAN single point with density of states, 2 runs (4 atoms, 605 k-points, 3,969-point k-mesh for the density of states): 19 to 21 s each on 4 vCPUs (AMD EPYC).", "Of these, the runs added for the analysis of the shells (methods run: r²SCAN) used 76 vCPU-seconds.", "Of these, the runs added for the analysis of the Fermi level (methods run: r²SCAN) used 84 vCPU-seconds.", "A calculation may also rest on runs that weren't added for it."]}}